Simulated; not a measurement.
{"fragment": "N2H4", "formula": "H4N2", "covered_by": "(Cp)*, 3 in the cell, or 1.9 a nm²", "abbreviations": {"Cp": "cyclopentadienyl, C5H5"}, "face": "Ir(111)", "about": "Part of a network of reactions for the thermal atomic layer deposition of Ir on itself. The slab was cut from the crystal at rev-vdW-DF2's lattice (a = 3.859 Å), and is 11.1 Å thick, with its lowest 67% of atoms held. In rev-vdW-DF2's tests of this slab with Cl, CO and an adatom, a finer k-mesh than the energies' moved an energy of adsorption by up to 0.02 eV (1.0%), a wider cell (where the site was the same) by 0.05 eV (2.3%), and more held layers by 0.06 eV (2.9%), where the percentages are of those energies' mean size.", "method": "Plane-wave PAW DFT in our DFT code. rev-vdW-DF2 made the structures and vibrations, from starts that learned potentials proposed, and r²SCAN+rVV10, optB88-vdW and RPBE are single points on those structures. optB88-vdW is close kin to rev-vdW-DF2, so their agreement shows little. RPBE has no dispersion, so it binds large fragments too weakly, to the slab and to each other. A star marks what is adsorbed. Energies are electronic, with no zero-point energy unless they say so. PET-MAD ran with D3 dispersion. The slab is Ir150, with its lowest 100 atoms held, in a cell of 1.61 nm² by 27.5 Å, with a dipole correction. Its k-mesh is 2×2 shifted for structures and 3×3 shifted for energies, which are extrapolated from a Gaussian smearing of 0.2 eV. Each energy had a search for lower electronic states. rev-vdW-DF2's also tested for a magnet, and the other methods have spin only where it found one. In a bond or a structure the slab's atoms are marked (s) and the layer's (l), and z is from the slab's highest atom under the layer alone. Atoms count as bonded within 1.22 times the sum of their covalent radii plus 0.1 Å, and hollows of different stacking aren't told apart. Wavenumbers are with the slab held still, so by the reduced mass the stretch of a bond to one of its atoms is too low, by up to about half where that atom is much the lighter. The layer is held still too, so the stretch of a heavy atom's bond to one of its light atoms can be several times too low. The layer's copies are spectators, and whatever the equation names is added to them. Every structure has that same count, which stay whole on the slab but are arranged anew, and its energy is taken against the layer alone, as its own search arranged it, which needn't be the lowest way. What is added can squeeze the spectators into the rest of a small cell, which can cost more than on a wide face at this coverage. Only a metal atom that is added, bare or in a complex, may bond to spectators, and not if one of its ligands is their like. Any other bond to one counts as another species, and so as another step. Whether such a layer would form, or last at a process's temperature, isn't tested here.", "the_layer_alone_in_rev-vdW-DF2": {"copies_by_their_bonds": {"C to 1 Ir (×5)": 3}}, "known_errors": ["Against 9 binding energies of H, O and small molecules on Ru, Rh and Ir, derived from measurements, the mean absolute error was 0.33 eV (29% of the mean size) in rev-vdW-DF2, 0.49 (43%) in r²SCAN+rVV10, 0.33 (29%) in optB88-vdW and 0.29 (25%) in RPBE. In rev-vdW-DF2, all of them were too strong. RPBE's error is mostly that of NH₃ and two alkanes, which it binds too weakly or not at all. In rev-vdW-DF2, 7 differences between them of over 0.2 eV (0.61 on average) were 25% off, and 100% had the right sign. So rev-vdW-DF2 missed our pass mark (0.2 eV and 25%, with differences under 50% off and 85% right in sign). Trends between faces are barely tested. No measured case had a halogen, a precursor or a large ligand, or was on Mo or a compound.", "That check is of clean faces. Among spectators only two values were checked, water's binding among O on Ru and CO's barrier to burning among O on Rh (with 0.44 of a layer, against the measured 0.5), and the mean absolute error was 0.18 eV (20% of the mean size) in rev-vdW-DF2, 0.33 (37%) in r²SCAN+rVV10, 0.18 (21%) in optB88-vdW and 0.27 (30%) in RPBE. These are too few for a pass.", "A lower arrangement may exist. A fragment that is no step's reactant has seldom had such a start.", "Of 161 random states and tops on covered faces, a search twice as long from another seed found one lower by over 0.1 eV for 29 (18%), by 1.12 eV at most, and only a higher one for 25. It found one for 1 of the 2 that had none.", "In 14 random cases with no spin in the narrower cells, VASP's r²SCAN+rVV10 gave the saddles' heights over their two ends within 0.008 eV of this program's on average (1.0% of their mean size), and 0.04 eV at worst."], "search": "The learned potential PET-MAD relaxed 73 starts, and then 32 changes to the lowest. Another learned potential relaxed the lowest again. DFT relaxed 4 of the proposed structures.", "reaction": "N2H4(g) → N2H4*", "its_energy_eV": {"covered": {"rev-vdW-DF2": -1.4, "r²SCAN+rVV10": -1.6, "optB88-vdW": -1.39, "RPBE": -0.5, "range": "1.10 eV, 90% of their mean size (0.21 eV without RPBE)", "signs": "agree"}, "clean": {"rev-vdW-DF2": -1.73, "r²SCAN+rVV10": -1.99, "optB88-vdW": -1.65, "RPBE": -0.74}}, "rise_from_the_clean_face_eV": {"rev-vdW-DF2": 0.33, "r²SCAN+rVV10": 0.4, "optB88-vdW": 0.26, "RPBE": 0.24, "range": "0.16 eV, 52% of their mean size (0.14 eV without RPBE)", "signs": "agree"}, "in_rev-vdW-DF2": {"bonded": "N to 1 Ir", "bonded_on_the_clean_face": "N to 1 Ir (×2)", "bonds_to_the_slab_Å": {"N1–Ir(s)": [2.14]}, "own_bonds_Å": {"N1–H2": 1.03, "N1–H3": 1.03, "N1–N4": 1.45, "N4–H5": 1.03, "N4–H6": 1.03}, "bader_charge_e": 0.19, "bader_charges_e": {"N1": -0.65, "H2": 0.39, "H3": 0.39, "N4": -0.65, "H5": 0.35, "H6": 0.35}, "work_function_eV": {"the_layer_alone": 4.04, "with_it": 3.93}, "wavenumbers_cm-1": "28 97 112 241 291 435 625 899 1087 1100 1193 1423 1550 1604 3205 3265 3304 3374", "to_the_nearest_spectators_Å": ["H6–H(l) 2.96", "H5–H(l) 3.13", "H2–H(l) 3.84"], "structure_Å": "N1 0.00 0.00 2.03; H2 0.91 0.39 2.31; H3 -0.72 0.68 2.32; N4 -0.21 -1.21 2.81; H5 -1.09 -1.60 2.43; H6 0.50 -1.86 2.44; Ir(s) -0.01 -0.06 -0.10; H(l) 1.28 -4.72 2.42; H(l) -1.30 -4.73 2.41; H(l) 4.67 1.16 2.41"}, "notes": ["Some of the clean face's values are from a cell of another width."], "run_times": ["a search for a fragment's layers with the learned potential PET-MAD (230 atoms): 4,885 s on 16 vCPUs (AMD EPYC).", "anneals by molecular dynamics, and relaxations with a learned potential, and not DFT (180 atoms): 146 s on one shared H100.", "relaxations with a learned potential, and not DFT, 2 runs (180 to 186 atoms): 1 s each on one shared H100.", "rev-vdW-DF2 relaxation of a slab in our DFT code, 8 runs (180 to 186 atoms): 225 to 654 s each on 16 vCPUs (AMD EPYC, Intel Xeon).", "a run of our DFT code that needed more memory, 3 runs (180 to 186 atoms): 338 to 474 s each on 16 vCPUs (AMD EPYC, Intel Xeon).", "rev-vdW-DF2 single point on a slab in our DFT code, with a search for lower electronic states, 3 runs (180 to 186 atoms): 636 to 957 s each on 32 vCPUs (AMD EPYC, Intel Xeon).", "a search for a fragment's poses with the learned potential PET-MAD (156 atoms): 227 s on 16 vCPUs (AMD EPYC).", "a search for a fragment's poses among spectators with the learned potential PET-MAD (186 atoms): 1,112 s on 16 vCPUs (Intel Xeon).", "r²SCAN+rVV10 single point on a slab in our DFT code, with a search for lower electronic states, 2 runs (180 to 186 atoms): 1,218 to 1,361 s each on 16 vCPUs (Intel Xeon).", "optB88-vdW single point on a slab in our DFT code, with a search for lower electronic states, 2 runs (180 to 186 atoms): 226 to 444 s each on 16 vCPUs (AMD EPYC, Intel Xeon).", "RPBE single point on a slab in our DFT code, with a search for lower electronic states, 2 runs (180 to 186 atoms): 202 to 559 s each on 16 vCPUs (AMD EPYC, Intel Xeon).", "rev-vdW-DF2 single point on a slab in our DFT code, with a search for lower electronic states (180 atoms): 213 s on 16 vCPUs (Intel Xeon).", "rev-vdW-DF2 force constants of an adsorbate by finite differences in our DFT code (186 atoms): 2,532 s on 16 vCPUs (Intel Xeon)."]}